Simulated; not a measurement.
{"formula": "BaAg2SiTe2Se2", "space_group": "C2", "property": "Seebeck coefficient against doping and temperature", "of": {"carriers": "holes"}, "method": {"name": "Boltzmann equation at a constant relaxation time, on HSE06's bands with spin–orbit coupling, as our own script fitted them to its levels and r²SCAN's", "program": "The DFT code and BoltzTraP2 26.3.1", "known_error": "In our tests on 16 doped crystals with gaps under 1 eV in r²SCAN, it missed 66 measured coefficients by 20 μV/K in the median, and nine in ten by under 70."}, "notes": ["BoltzTraP2 interpolated the bands from 167 k-points that symmetry leaves distinct, and misses further points near the edges by about 1 meV.", "Each mass is that of one parabolic band with as many holes and the same conductivity or Seebeck coefficient.", "The values without an axis are for grains of all orientations side by side. In so low a symmetry the axes are the conductivity's principal ones, which are found anew at each doping and temperature.", "While one sign of carrier conducts, the coefficient depends on how the relaxation time changes with energy, and not on its length. The second set of values has scattering in proportion to the density of states, which in doped crystals missed measurements by more, nearly always falling short, and sometimes had the wrong sign.", "The highest power factor is sought among the dopings of 10¹⁷ to 10²¹ per cm³ that give the coefficient the carriers' own sign, and leave the Fermi level within 0.5 eV of the gap.", "Doping only moves the Fermi level in the static crystal's bands, which is crude at 10²¹ per cm³. Phonon drag and polarons are left out, and whether the crystal can be so doped or so heated isn't calculated.", "The remaining notes are on the crystal's structure and ground state.", "r²SCAN+rVV10 puts Cu's and Ag's filled d levels too high, so such a compound's gap is typically 0.6 to 1.1 eV too narrow, and can close."], "caution": "Some of these results are doubtful; see the notes after them.", "values": {"net_doping_per_cm3": [1e+18, 1e+19, 1e+20, 1e+21], "seebeck_coefficient_microvolt_per_K": {"300 K": [362, 176, 52, null], "600 K": [454, 260, 99, null], "900 K": [500, 313, 138, null]}, "seebeck_coefficient_with_scattering_by_density_of_states_microvolt_per_K": {"300 K": [312, 133, 28, null], "600 K": [401, 209, 58, null], "900 K": [445, 257, 87, null]}, "seebeck_coefficient_by_axis_microvolt_per_K": {"best conducting": {"300 K": [362, 176, 52, null], "600 K": [454, 260, 99, null], "900 K": [502, 313, 138, null]}, "second": {"300 K": [362, 176, 52, null], "600 K": [453, 260, 98, null], "900 K": [500, 313, 138, null]}, "third": {"300 K": [361, 175, 52, null], "600 K": [453, 259, 99, null], "900 K": [493, 313, 139, null]}}, "conductivity_over_relaxation_time_1e18_per_ohm_m_s": {"300 K": [0.08, 0.79, 7.2, null], "600 K": [0.076, 0.76, 7.0, null], "900 K": [0.073, 0.72, 6.7, null]}, "conductivity_over_relaxation_time_by_axis_1e18_per_ohm_m_s": {"best conducting": {"300 K": [0.12, 1.2, 11, null], "600 K": [0.11, 1.1, 10, null], "900 K": [0.11, 1.1, 10, null]}, "second": {"300 K": [0.069, 0.68, 6.2, null], "600 K": [0.066, 0.65, 6.0, null], "900 K": [0.063, 0.62, 5.7, null]}, "third": {"300 K": [0.053, 0.52, 4.6, null], "600 K": [0.05, 0.49, 4.5, null], "900 K": [0.048, 0.46, 4.3, null]}}, "undoped_seebeck_coefficient_microvolt_per_K": {"600 K": 81, "900 K": 62}, "undoped_seebeck_coefficient_with_scattering_by_density_of_states_microvolt_per_K": {"600 K": 168, "900 K": 130}, "undoped_seebeck_coefficient_by_axis_microvolt_per_K": {"best conducting": {"600 K": 263, "900 K": 184}, "second": {"600 K": -213, "900 K": -147}, "third": {"600 K": 117, "900 K": 95}}, "undoped_conductivity_over_relaxation_time_1e18_per_ohm_m_s": {"600 K": 0.00031, "900 K": 0.011}, "undoped_conductivity_over_relaxation_time_by_axis_1e18_per_ohm_m_s": {"best conducting": {"600 K": 0.00039, "900 K": 0.015}, "second": {"600 K": 0.00028, "900 K": 0.01}, "third": {"600 K": 0.00026, "900 K": 0.0093}}, "undoped_carriers_of_each_sign_per_cm3": {"600 K": 2200000000000000.0, "900 K": 8.6e+16}, "fermi_level_below_the_valence_band_top_eV": {"300 K": [-0.04, 0.03, 0.2, null], "600 K": [-0.14, -0.01, 0.19, null], "900 K": [-0.27, -0.08, 0.16, null]}, "conductivity_mass_in_electron_masses": {"300 K": [0.35, 0.36, 0.39, null], "600 K": [0.37, 0.37, 0.4, null], "900 K": [0.39, 0.39, 0.42, null]}, "seebeck_mass_in_electron_masses": {"300 K": [0.36, 0.36, 0.38, null], "600 K": [0.37, 0.37, 0.38, null], "900 K": [0.38, 0.38, 0.39, null]}, "highest_power_factor_over_relaxation_time_1e10_W_per_m_K2_s": {"300 K": 2.6, "600 K": 7.1, "900 K": 13}, "doping_at_that_power_factor_per_cm3": {"300 K": 2e+19, "600 K": 5e+19, "900 K": 1e+20}, "seebeck_coefficient_at_that_power_factor_microvolt_per_K": {"300 K": 129, "600 K": 135, "900 K": 138}, "gap_of_these_bands_eV": 0.93}, "structure": {"cell": {"a": 10.027, "b": 8.425, "c": 7.299, "beta": 132.49}, "sites": [["Ag", "2a", 0, 0, 0], ["Ag", "2a", 0, 0.3561, 0], ["Ba", "2b", 0, 0.6536, 0.5], ["Si", "2b", 0, 0.1374, 0.5], ["Te", "4c", 0.2028, 0.3061, 0.8869], ["Se", "4c", 0.1829, -0.0114, 0.4885]], "relaxed_in": "r²SCAN+rVV10", "starting_structure": "a calculated one from the Open Quantum Materials Database"}, "ground_state": {"method": "r²SCAN+rVV10", "program": "dft", "energy_above_hull_meV_per_atom": 39, "magnetic_order": "none"}, "notes_on_the_results": {"notes": ["The bands are r²SCAN's, corrected by a fit to HSE06's own levels at 40 k-points. Near the edges the fit misses a point that is left out of it by about 1 meV, on average.", "The bands have a gap of 0.93 eV, against a gap of 0.53 eV in r²SCAN with spin–orbit coupling. HSE06 was made self-consistent on a thin k-mesh, which can widen a narrow gap by about 0.05 eV.", "Within 0.3 eV of their top, the valence bands have maxima at the zone-boundary point k = (0, 1, 0) (one valley). Here k is in the reciprocal axes of the conventional cell. Valleys with a barrier of under 15 meV between them count as one.", "The undoped values hang on the gap, and the coefficient above all on the assumption that electrons and holes have the same relaxation time. At 600 and 900 K they hold only for a perfect crystal, since a real one's defects can outnumber so few carriers. At 300 K the gap is too wide for the sums to give them.", "A null Seebeck coefficient at one doping is where the Fermi level would lie over 0.5 eV beyond the gap, which wasn't calculated."]}, "run_times": {"this_property": ["r²SCAN single point, 2 runs (8 atoms): 11 s (45 k-points) and 25 s (180 k-points) on 4 vCPUs (AMD EPYC).", "r²SCAN single point with band energies (8 atoms, 105 k-points, bands at 150 k-points): 19 s on 16 vCPUs (AMD EPYC).", "r²SCAN single point with band energies (8 atoms, 105 k-points, bands at 5 k-points): 15 s on 4 vCPUs (AMD EPYC).", "r²SCAN+SOC single point with band energies, 4 runs (8 atoms, 100 k-points): from 22 s (bands at 8 k-points) to 73 s (bands at 67 k-points) on 16 vCPUs (Intel Xeon), summing to 3.9 min.", "Gaussian-process model of a hybrid's correction to the bands, 3 runs: 1 s each on 4 vCPUs (Intel Xeon), summing to 3 s.", "HSE06+SOC single point with band energies, 2 runs (8 atoms, 16 k-points, light settings): 4.1 min (bands at 14 k-points) and 6.3 min (bands at 18 k-points) on 16 vCPUs (Intel Xeon).", "BoltzTraP2, band interpolation and Boltzmann transport (8 atoms, 6 bands, 167 irreducible k-points): 4 s on 4 vCPUs (Intel Xeon).", "BoltzTraP2, band interpolation and search for valleys (8 atoms, 6 bands, 167 irreducible k-points): 3 s on 4 vCPUs (Intel Xeon).", "Together these used 4.0 vCPU-hours."]}}